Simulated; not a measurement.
{"formula": "TlAgFe2I8", "space_group": "C2/m", "property": "orbital make-up of the electronic states", "method": {"name": "r²SCAN+U+rVV10 (U = 2.5 eV on Fe), with Löwdin's projections of the states", "program": "our DFT code", "known_error": "In our tests on eleven compounds of Cr to Ni, VASP's U, which acts on other orbitals than our DFT code's, gave the d states 1 to 9 points more of the valence edge, in one made the lowest empty state another band's, and moved the d states' centre up by up to 0.4 eV and the anion's p down by up to 0.6 in the five where those were compared, while another choice of orbitals often changes a share by 10 to 60% of itself."}, "notes": ["Our DFT code projects the states on free atoms' orbitals, made orthogonal by Löwdin's method, and our own script averages over energy, so counts and shares are approximate.", "A shell's centre is the mean energy of the middle 80% of its filled states, over all its element's atoms, and its marks are the means around their 10% and 90% points. Its count includes its share of the bonds, so a formally empty shell has one too.", "Energies are from the valence-band top, and states are counted down to −12 eV, or −17 for Tl 6s, Tl 6p and I 5p. A shell may have gaps between its marks, so its centre is a mean and needn't be a level. Weight in a distant band can pull a mark far out, and the centre too.", "The U lowers the filled states of the shell that it acts on and raises the empty ones, so these figures depend on its size.", "The shares of the highest filled and the lowest empty state are means over any states that are degenerate with them. Those within 0.3 eV can differ, since a flatter band nearby can outweigh that state.", "The rest of the states lies in shells that aren't named, such as most elements' outer s, or in no orbital, as between the atoms. Most metals' empty p shells aren't projected on, so their neighbours' counts and shares take in part of that weight.", "These states are calculated without spin–orbit coupling, which would split I 5p and Tl 6p.", "The remaining notes are on the crystal's structure and ground state.", "In our tests on five chlorides and bromides, the gap in r²SCAN with a U was up to 1.5 eV too narrow.", "With spin–orbit coupling a gap in r²SCAN+U+rVV10 is usually too narrow, so it needn't be nearer the real one than the gap without.", "r²SCAN+U+rVV10 can choose the wrong magnetic order, or give one to a crystal that really has none."], "caution": "The crystal's structure or ground state is in some doubt; see the notes after the results.", "structure": {"cell": {"a": 11.652, "b": 8.295, "c": 9.882, "beta": 95.23}, "sites": [["Tl", "2a", 0, 0, 0], ["Ag", "2c", 0, 0, 0.5], ["Fe", "4i", 0.3831, 0, 0.7256], ["I", "4i", 0.2522, 0, 0.505], ["I", "4i", 0.2939, 0, 0.9512], ["I", "8j", 0.0176, 0.2522, 0.7222]], "relaxed_in": "r²SCAN+U+rVV10 (U = 2.5 eV on Fe)", "starting_structure": "a calculated one from the Alexandria database"}, "values": {"filled_shells": {"Tl 6s": {"electrons_per_atom": 2.0, "centre_eV": -4.27, "lower_mark_eV": -5.1, "upper_mark_eV": -0.8}, "Tl 6p": {"electrons_per_atom": 0.9, "centre_eV": null, "lower_mark_eV": null, "upper_mark_eV": -1.1}, "Ag 4d": {"electrons_per_atom": 9.9, "centre_eV": -2.96, "lower_mark_eV": -3.7, "upper_mark_eV": -1.3}, "Fe 3d": {"electrons_per_atom": 6.1, "centre_eV": -5.72, "lower_mark_eV": -6.5, "upper_mark_eV": -1.6}, "I 5p": {"electrons_per_atom": 5.4, "centre_eV": -1.85, "lower_mark_eV": -3.8, "upper_mark_eV": -0.5}}, "shares_within_0.3_eV_of_the_valence_band_top_percent": {"I 5p": 78, "Ag 4d": 14, "Fe 3d": 4, "Tl 6s": 2, "Tl 6p": 1, "the rest": 1}, "shares_within_0.3_eV_of_the_conduction_band_bottom_percent": {"Fe 3d": 65, "I 5p": 29, "Tl 6p": 1, "Ag 4d": 1, "the rest": 4}, "shares_of_the_highest_filled_state_percent": {"I 5p": 80, "Ag 4d": 15, "Fe 3d": 2, "Tl 6s": 1, "the rest": 2}, "shares_of_the_lowest_empty_state_percent": {"Fe 3d": 71, "I 5p": 25, "the rest": 3}}, "ground_state": {"method": "r²SCAN+U+rVV10", "program": "our DFT code", "energy_above_hull_meV_per_atom": 82, "magnetic_order": "antiferromagnetic"}, "notes_on_the_results": {"notes": ["Part of Tl 6p lies far down, among the s bands, which pull its lower mark down to −12.3 eV, and can pull its centre too, which comes out at −3.97 eV, so neither is given as a value.", "The remaining notes are on the crystal's structure and ground state.", "In its magnetic order, a distortion shifts atoms by up to 0.02 Å, which is averaged out in the structure that is given.", "The ground state's band edges weren't searched for again with spin–orbit coupling, so its gap with that may be too wide."]}, "run_times": {"this_property": ["Our DFT code, r²SCAN+U+rVV10 single point with density of states (24 atoms, 36 k-points, 225-point k-mesh for the density of states, spin-polarised): 9.9 min on 16 vCPUs (Intel Xeon)."]}}